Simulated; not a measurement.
{"formula": "Sr2NiSbN", "space_group": "P4/mmm", "property": "Mössbauer parameters", "of": {"nucleus": "121Sb"}, "method": {"name": "r²SCAN", "program": "dft", "known_error": "In our tests its isomer shifts missed 16 measured ones by 0.5 mm/s on average, and its quadrupole couplings missed 83 measured ones of various elements, three of them Sb's, by 10% in the median."}, "notes": ["The parameters are for atoms at rest. Velocities are for the γ ray of 37.13 keV. The coupling is eQVzz, for the ground level's tabulated quadrupole moment Q of −543 mb (Stone, IAEA, INDC(NDS)-0833, 2021).", "The isomer shift is against InSb, from the density at the nucleus by a straight line that is fitted to the measured shifts of 16 sites. In our tests that line put InSb itself at +0.47 mm/s, and not at zero. How well it ranks similar crystals hasn't been tested.", "Spin–orbit coupling is left out, which can move the gradients at and beside Sb. In our tests it moved some heavy elements' by next to nothing, and Bi's in Bi₂Se₃ by over half."], "caution": "Some of these results are doubtful; see the notes after them.", "structure": {"cell": {"a": 5.693, "c": 3.531}, "sites": [["Sr", "2e", 0, 0.5, 0.5], ["Ni", "1a", 0, 0, 0], ["Sb", "1c", 0.5, 0.5, 0], ["N", "1b", 0, 0, 0.5]], "relaxed_in": "r²SCAN", "starting_structure": "a calculated one from the Alexandria database"}, "values": {"sites": {"Sb": {"isomer_shift_mm_per_s": 0.34, "quadrupole_coupling_mm_per_s": -16.22, "Vzz_1e21_V_per_m2": 37.0, "asymmetry": 0, "Vzz_axis": "along c (towards a neighbouring Sb)"}}}, "ground_state": {"method": "r²SCAN", "program": "dft", "energy_above_hull_meV_per_atom": 65, "magnetic_order": "none"}, "notes_on_the_results": {"notes": ["At Sb, a coarser mesh of k-points changes the quadrupole coupling by 0.95 mm/s.", "By Löwdin's projections, Sb's valence shell holds 1.47 s and 3.75 p electrons, of which the p orbital along the axis of Vzz holds 1.01 electrons, and the two across it 1.37 each on average. These counts move charge from anions to cations, so they compare only between sites with like neighbours, and to about 0.03 electron. In our tests such counts followed large changes of a gradient, but not always those of about 10%. In a few test crystals an s electron was worth about −19 mm/s of shift, and a p electron +1."]}, "run_times": {"this_property": ["r²SCAN single point with electric field gradients, 2 runs (5 atoms): 21 s (1,536 k-points) and 26 s (3,200 k-points) on 4 vCPUs (AMD EPYC).", "r²SCAN single point (5 atoms, 720 k-points): 19 s on 4 vCPUs (AMD EPYC).", "Together these used 4.4 vCPU-minutes."]}}